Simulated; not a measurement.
{"formula": "CrMn2AsN", "space_group": "I-42m", "property": "magnetic moments under pressure", "method": {"name": "r²SCAN, from cells of slightly less and more volume with the shape and atoms relaxed, at 0 K", "program": "dft", "known_error": "In our tests of r²SCAN on three strongly magnetic metals, the net moment's fall with pressure was within 12% of the measured one in two of them, but three times too small in YFe₂, and in 29 crystals whose d ln m/d ln V was 1 or more, another meta-GGA found no magnetic order in half, and typically differed by a factor of two in the rest."}, "notes": ["r²SCAN can give V, Cr or Mn moments that are too large, or that the real metal lacks, and may then make it far too soft. In one test, on ten metals in which a third or more of the atoms were of those elements and had at least 1 μB, three bulk moduli were 24 to 43% below the measured ones, and the rest within 18%.", "The remaining notes are on the crystal's structure and ground state.", "A non-collinear magnetic order, of which none was calculated, may be lower.", "r²SCAN can give a metal moments that are too large, or that the real one lacks, and can choose the wrong order.", "r²SCAN's large moments on Mn made several metals' volumes over 5% too large in our tests."], "caution": "The crystal's structure or ground state is in some doubt; see the notes after the results.", "values": {"log_moment_slope_with_log_volume": 0.78, "hydrostatic_bulk_modulus_GPa": 86.9}, "structure": {"cell": {"a": 5.633, "c": 8.401}, "sites": [["Cr", "4c", 0, 0.5, 0], ["Mn", "8i", 0.2029, 0.2029, 0.2376], ["As", "2a", 0, 0, 0], ["As", "2b", 0, 0, 0.5], ["N", "4d", 0, 0.5, 0.25]], "relaxed_in": "r²SCAN", "starting_structure": "a calculated one, made by putting other elements into a structure from the Materials Project or the Crystallography Open Database and relaxing it with the learned potential PET-OMat"}, "ground_state": {"method": "r²SCAN", "program": "dft", "energy_above_hull_meV_per_atom": 105, "magnetic_order": "antiferromagnetic"}, "notes_on_the_results": {"notes": ["With 2% less and more volume (steps of 0.02 in ln V), and the shape and atoms relaxed, in the same magnetic order, the pressure changes by +1.71 and −1.76 GPa, which is a bulk modulus of 86.9 GPa. Each 1% of volume changes a by 0.44% and c by 0.11%.", "The integral of the spin density's size, which is 2.37 μB per atom, changes by −1.67% when squeezed and by +1.44% when stretched, so d ln m/d ln V is 0.78.", "The remaining notes are on the crystal's structure and ground state.", "The crystal's relaxation began in space group I4/mcm with 10 atoms in the primitive cell, and didn't keep that symmetry.", "Against the structure on which the magnetic orders were first compared, the lowest one's relaxation strains the crystal by up to 2.7% and shifts atoms by up to 0.15 Å."]}, "run_times": {"this_property": ["r²SCAN relaxation in a fixed cell, 7 runs (20 atoms, 384 k-points, spin-polarised): from 39 s (1 step) to 79 s (5 steps) on 16 vCPUs (AMD EPYC), summing to 6.9 min."]}}